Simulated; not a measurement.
{"series": "Dopants on 6.25% of the Mg sites of MgZnO₂ (1.3×10²¹ cm⁻³)", "what_changes": "the dopant", "about": "These values are gathered from the members' own records, and the series may have further members that aren't given here. A pair of members is compared in the methods that have both. The methods disagree on it if two put it in opposite orders, each by more than any stated margin, and it's otherwise too close to tell if one is within that margin. Signs are counted likewise. A percentage is null where the mean size is within the margin. Agreement between methods doesn't show that they're right.", "quantities": [{"quantity": "free electrons for each dopant, with holes negative", "methods_and_checks": ["Plane-wave PAW calculations in VASP 6.6.1 (our patched build) of ordered supercells with the undoped lattice, on r²SCAN's structures (with rVV10 in a layered host), with no spin–orbit coupling. Our own script unfolds their bands onto the host's."], "members": [{"member": "Al", "HSE06": 1.0, "r²SCAN": 1.0, "TASK": 1.0, "LAK": 1.0}, {"member": "Si", "HSE06": 2.0, "r²SCAN": 2.0, "TASK": 2.0, "LAK": 2.0}, {"member": "Ga", "HSE06": 1.0, "r²SCAN": 1.0, "TASK": 1.0, "LAK": 1.0}, {"member": "Ge", "note": "In HSE06, r²SCAN, TASK and LAK a band edge isn't well defined.", "HSE06": 0.0, "r²SCAN": 0.0, "TASK": 0.0, "LAK": 0.0}, {"member": "Zr", "HSE06": 2.0, "r²SCAN": 2.0, "TASK": 2.0, "LAK": 2.0}, {"member": "Nb", "note": "In HSE06, r²SCAN, TASK and LAK it has a moment.", "HSE06": 1.0, "r²SCAN": 1.0, "TASK": 1.0, "LAK": 1.0}, {"member": "Mo", "note": "It lowers its site's symmetry to the point group 1. Another site or form lies close, and the other methods might prefer it. In HSE06, r²SCAN, TASK and LAK it has a moment. In TASK its carriers are neither clearly free nor clearly bound. In TASK a band edge isn't well defined.", "HSE06": 1.0, "r²SCAN": 1.0, "LAK": 1.0}, {"member": "In", "note": "In HSE06, r²SCAN, TASK and LAK its effect on the Fermi level is uncertain. In TASK it mixes so much with the band that its mass is rough.", "HSE06": 1.0, "r²SCAN": 1.0, "TASK": 1.0, "LAK": 1.0}, {"member": "Sn", "note": "In HSE06, r²SCAN, TASK and LAK a band edge isn't well defined.", "HSE06": 0.0, "r²SCAN": 0.0, "TASK": 0.0, "LAK": 0.0}, {"member": "Sb", "note": "Another site or form lies close, and the other methods might prefer it. In HSE06, r²SCAN, TASK and LAK its effect on the Fermi level is uncertain. In HSE06 a band edge isn't well defined. In HSE06, r²SCAN, TASK and LAK it mixes so much with the band that its mass is rough.", "HSE06": 1.0, "r²SCAN": 1.0, "TASK": 1.0, "LAK": 1.0}, {"member": "Ce", "note": "In HSE06, r²SCAN, TASK and LAK it has a moment. In TASK it mixes so much with the band that its mass is rough.", "HSE06": 1.0, "r²SCAN": 1.0, "TASK": 1.0, "LAK": 1.0}, {"member": "Hf", "HSE06": 2.0, "r²SCAN": 2.0, "TASK": 2.0, "LAK": 2.0}, {"member": "Ta", "note": "It lowers its site's symmetry to the point group 1. Another site or form lies close, and the other methods might prefer it. In r²SCAN a band edge isn't well defined.", "HSE06": 1.0, "r²SCAN": 1.0, "TASK": 1.0, "LAK": 1.0}, {"member": "W", "note": "Another site or form lies close, and the other methods might prefer it. In HSE06, r²SCAN, TASK and LAK it has a moment. In HSE06, r²SCAN, TASK and LAK a band edge isn't well defined.", "HSE06": 0.0, "r²SCAN": 0.0, "TASK": 0.0, "LAK": 0.0}], "agreement": {"margin": 0.15, "all methods": {"on_each_member's_sign": {"agree": 11, "disagree": 0, "too_close_to_tell": 3}, "on_each_pair's_order": {"agree": 57, "disagree": 0, "too_close_to_tell": 34}}, "r²SCAN against HSE06": {"on_each_member's_sign": {"agree": 11, "disagree": 0, "too_close_to_tell": 3}, "on_each_pair's_order": {"agree": 57, "disagree": 0, "too_close_to_tell": 34}, "mean_difference": 0.0, "mean_absolute_difference_as_percent_of_the_mean_size": 0.0, "mean_absolute_difference_in_changes_between_members_as_percent_of_their_mean_size": 0.0}, "LAK against HSE06": {"on_each_member's_sign": {"agree": 11, "disagree": 0, "too_close_to_tell": 3}, "on_each_pair's_order": {"agree": 57, "disagree": 0, "too_close_to_tell": 34}, "mean_difference": 0.0, "mean_absolute_difference_as_percent_of_the_mean_size": 0.0, "mean_absolute_difference_in_changes_between_members_as_percent_of_their_mean_size": 0.0}, "TASK against HSE06": {"on_each_member's_sign": {"agree": 10, "disagree": 0, "too_close_to_tell": 3}, "on_each_pair's_order": {"agree": 51, "disagree": 0, "too_close_to_tell": 27}, "mean_difference": 0.0, "mean_absolute_difference_as_percent_of_the_mean_size": 0.0, "mean_absolute_difference_in_changes_between_members_as_percent_of_their_mean_size": 0.0}}}, {"quantity": "the change in the gap between the host's band edges, at the undoped lattice, in eV", "methods_and_checks": ["Plane-wave PAW calculations in VASP 6.6.1 (our patched build) of ordered supercells with the undoped lattice, on r²SCAN's structures (with rVV10 in a layered host), with no spin–orbit coupling. Our own script unfolds their bands onto the host's. None of these functionals has the carriers' dynamical screening, which narrows a real doped crystal's gap, and only the hybrid has part of their exchange. The gap's narrowing by carriers missed our check: for Si in β-Ga₂O₃ and Zn in GaAs, HSE06 gave only about 12% of that inferred from measurements, and the meta-GGAs about 5%. For 11 isovalent dopants in tetrahedral hosts and In₂O₃, HSE06's change of gap, with the lattice free, always had the measured sign, and a median error of 0.02 eV, or 18% (15 to 34% in the meta-GGAs). It missed our check on the differences between one host's dopants. The array's shape matters. For 147 dopants in two shapes of cell, scaled to one concentration, r²SCAN's change of gap differed by a median of 0.012 eV (28% of it), and for one in ten by over 0.04 eV, or more than its own size. The edges are the host's own, at Γ and at Γ, and each is the mean of any states that the dopant splits, at one k-point of the cell. Its own states, a split-off one or another valley may lie further into the gap."], "members": [{"member": "Al", "HSE06": -0.187, "r²SCAN": -0.054, "TASK": -0.123, "LAK": -0.041}, {"member": "Si", "HSE06": -0.357, "r²SCAN": -0.129, "TASK": -0.255, "LAK": -0.113}, {"member": "Ga", "HSE06": -0.258, "r²SCAN": -0.131, "TASK": -0.218, "LAK": -0.117}, {"member": "Ge", "note": "In HSE06, r²SCAN, TASK and LAK a band edge isn't well defined."}, {"member": "Zr", "HSE06": -0.279, "r²SCAN": -0.049, "TASK": -0.177, "LAK": -0.025}, {"member": "Nb", "note": "In HSE06, r²SCAN, TASK and LAK it has a moment.", "HSE06": -0.142, "r²SCAN": -0.013, "TASK": -0.097, "LAK": 0.007}, {"member": "Mo", "note": "It lowers its site's symmetry to the point group 1. Another site or form lies close, and the other methods might prefer it. In HSE06, r²SCAN, TASK and LAK it has a moment. In TASK its carriers are neither clearly free nor clearly bound. In TASK a band edge isn't well defined.", "HSE06": -0.127, "r²SCAN": -0.07, "LAK": 0.076}, {"member": "In", "note": "In HSE06, r²SCAN, TASK and LAK its effect on the Fermi level is uncertain. In TASK it mixes so much with the band that its mass is rough.", "HSE06": -0.395, "r²SCAN": -0.258, "TASK": -0.401, "LAK": -0.244}, {"member": "Sn", "note": "In HSE06, r²SCAN, TASK and LAK a band edge isn't well defined."}, {"member": "Sb", "note": "Another site or form lies close, and the other methods might prefer it. In HSE06, r²SCAN, TASK and LAK its effect on the Fermi level is uncertain. In HSE06 a band edge isn't well defined. In HSE06, r²SCAN, TASK and LAK it mixes so much with the band that its mass is rough.", "r²SCAN": 0.327, "TASK": 0.204, "LAK": 0.334}, {"member": "Ce", "note": "In HSE06, r²SCAN, TASK and LAK it has a moment. In TASK it mixes so much with the band that its mass is rough.", "HSE06": -0.107, "r²SCAN": 0.023, "TASK": -0.059, "LAK": 0.044}, {"member": "Hf", "HSE06": -0.308, "r²SCAN": -0.078, "TASK": -0.208, "LAK": -0.057}, {"member": "Ta", "note": "It lowers its site's symmetry to the point group 1. Another site or form lies close, and the other methods might prefer it. In r²SCAN a band edge isn't well defined.", "HSE06": 0.369, "TASK": 0.284, "LAK": 0.534}, {"member": "W", "note": "Another site or form lies close, and the other methods might prefer it. In HSE06, r²SCAN, TASK and LAK it has a moment. In HSE06, r²SCAN, TASK and LAK a band edge isn't well defined."}], "agreement": {"margin": 0.01, "all methods": {"on_each_member's_sign": {"agree": 8, "disagree": 2, "too_close_to_tell": 1}, "on_each_pair's_order": {"agree": 46, "disagree": 7, "too_close_to_tell": 2}}, "HSE06 against LAK": {"on_each_member's_sign": {"agree": 7, "disagree": 2, "too_close_to_tell": 1}, "on_each_pair's_order": {"agree": 40, "disagree": 4, "too_close_to_tell": 1}, "mean_difference": -0.185, "mean_absolute_difference_as_percent_of_the_mean_size": 147.5, "mean_absolute_difference_in_changes_between_members_as_percent_of_their_mean_size": 25.6}, "r²SCAN against LAK": {"on_each_member's_sign": {"agree": 8, "disagree": 1, "too_close_to_tell": 1}, "on_each_pair's_order": {"agree": 38, "disagree": 4, "too_close_to_tell": 3}, "mean_difference": -0.0296, "mean_absolute_difference_as_percent_of_the_mean_size": 28.0, "mean_absolute_difference_in_changes_between_members_as_percent_of_their_mean_size": 18.4}, "TASK against LAK": {"on_each_member's_sign": {"agree": 8, "disagree": 1, "too_close_to_tell": 1}, "on_each_pair's_order": {"agree": 42, "disagree": 1, "too_close_to_tell": 2}, "mean_difference": -0.137, "mean_absolute_difference_as_percent_of_the_mean_size": 90.5, "mean_absolute_difference_in_changes_between_members_as_percent_of_their_mean_size": 20.6}}}, {"quantity": "the change in the gap once the lattice is free, in eV", "methods_and_checks": ["Plane-wave PAW calculations in VASP 6.6.1 (our patched build) of ordered supercells with the undoped lattice, on r²SCAN's structures (with rVV10 in a layered host), with no spin–orbit coupling. Our own script unfolds their bands onto the host's. None of these functionals has the carriers' dynamical screening, which narrows a real doped crystal's gap, and only the hybrid has part of their exchange. The gap's narrowing by carriers missed our check: for Si in β-Ga₂O₃ and Zn in GaAs, HSE06 gave only about 12% of that inferred from measurements, and the meta-GGAs about 5%. For 11 isovalent dopants in tetrahedral hosts and In₂O₃, HSE06's change of gap, with the lattice free, always had the measured sign, and a median error of 0.02 eV, or 18% (15 to 34% in the meta-GGAs). It missed our check on the differences between one host's dopants. The array's shape matters. For 147 dopants in two shapes of cell, scaled to one concentration, r²SCAN's change of gap differed by a median of 0.012 eV (28% of it), and for one in ten by over 0.04 eV, or more than its own size. The edges are the host's own, at Γ and at Γ, and each is the mean of any states that the dopant splits, at one k-point of the cell. Its own states, a split-off one or another valley may lie further into the gap. To that is added the undoped host's change of gap, in r²SCAN, under the strain that would free the doped cell."], "members": [{"member": "Al", "HSE06": -0.193, "r²SCAN": -0.061, "TASK": -0.129, "LAK": -0.047}, {"member": "Si", "HSE06": -0.388, "r²SCAN": -0.16, "TASK": -0.286, "LAK": -0.144}, {"member": "Ga", "HSE06": -0.278, "r²SCAN": -0.151, "TASK": -0.238, "LAK": -0.137}, {"member": "Ge", "note": "In HSE06, r²SCAN, TASK and LAK a band edge isn't well defined."}, {"member": "Zr", "HSE06": -0.341, "r²SCAN": -0.111, "TASK": -0.238, "LAK": -0.086}, {"member": "Nb", "note": "In HSE06, r²SCAN, TASK and LAK it has a moment.", "HSE06": -0.167, "r²SCAN": -0.037, "TASK": -0.121, "LAK": -0.017}, {"member": "Mo", "note": "It lowers its site's symmetry to the point group 1. Another site or form lies close, and the other methods might prefer it. In HSE06, r²SCAN, TASK and LAK it has a moment. In TASK its carriers are neither clearly free nor clearly bound. In TASK a band edge isn't well defined.", "HSE06": -0.132, "r²SCAN": -0.075, "LAK": 0.071}, {"member": "In", "note": "In HSE06, r²SCAN, TASK and LAK its effect on the Fermi level is uncertain. In TASK it mixes so much with the band that its mass is rough.", "HSE06": -0.443, "r²SCAN": -0.306, "TASK": -0.448, "LAK": -0.292}, {"member": "Sn", "note": "In HSE06, r²SCAN, TASK and LAK a band edge isn't well defined."}, {"member": "Sb", "note": "Another site or form lies close, and the other methods might prefer it. In HSE06, r²SCAN, TASK and LAK its effect on the Fermi level is uncertain. In HSE06 a band edge isn't well defined. In HSE06, r²SCAN, TASK and LAK it mixes so much with the band that its mass is rough.", "r²SCAN": 0.26, "TASK": 0.137, "LAK": 0.267}, {"member": "Ce", "note": "In HSE06, r²SCAN, TASK and LAK it has a moment. In TASK it mixes so much with the band that its mass is rough.", "HSE06": -0.173, "r²SCAN": -0.043, "TASK": -0.125, "LAK": -0.022}, {"member": "Hf", "HSE06": -0.368, "r²SCAN": -0.138, "TASK": -0.268, "LAK": -0.117}, {"member": "Ta", "note": "It lowers its site's symmetry to the point group 1. Another site or form lies close, and the other methods might prefer it. In r²SCAN a band edge isn't well defined.", "HSE06": 0.328, "TASK": 0.243, "LAK": 0.492}, {"member": "W", "note": "Another site or form lies close, and the other methods might prefer it. In HSE06, r²SCAN, TASK and LAK it has a moment. In HSE06, r²SCAN, TASK and LAK a band edge isn't well defined."}], "agreement": {"margin": 0.01, "all methods": {"on_each_member's_sign": {"agree": 10, "disagree": 1}, "on_each_pair's_order": {"agree": 46, "disagree": 5, "too_close_to_tell": 4}}, "HSE06 against LAK": {"on_each_member's_sign": {"agree": 9, "disagree": 1}, "on_each_pair's_order": {"agree": 41, "disagree": 2, "too_close_to_tell": 2}, "mean_difference": -0.186, "mean_absolute_difference_as_percent_of_the_mean_size": 130.2, "mean_absolute_difference_in_changes_between_members_as_percent_of_their_mean_size": 25.3}, "r²SCAN against LAK": {"on_each_member's_sign": {"agree": 9, "disagree": 1}, "on_each_pair's_order": {"agree": 40, "disagree": 3, "too_close_to_tell": 2}, "mean_difference": -0.0298, "mean_absolute_difference_as_percent_of_the_mean_size": 24.8, "mean_absolute_difference_in_changes_between_members_as_percent_of_their_mean_size": 18.6}, "TASK against LAK": {"on_each_member's_sign": {"agree": 10, "disagree": 0}, "on_each_pair's_order": {"agree": 39, "disagree": 1, "too_close_to_tell": 5}, "mean_difference": -0.137, "mean_absolute_difference_as_percent_of_the_mean_size": 84.5, "mean_absolute_difference_in_changes_between_members_as_percent_of_their_mean_size": 21.1}}}, {"quantity": "the Fermi level's depth into the conduction band, in eV", "methods_and_checks": ["Plane-wave PAW calculations in VASP 6.6.1 (our patched build) of ordered supercells with the undoped lattice, on r²SCAN's structures (with rVV10 in a layered host), with no spin–orbit coupling. Our own script unfolds their bands onto the host's. The rise of the absorption edge, or of the Fermi level over the valence edge, missed our check: for 10 donors in oxides and GaN, HSE06's was always above the measured one, by a median of 0.24 eV, or 82%, and the meta-GGAs' by 0.23 to 0.29 eV. It had the right order in 39 of the 41 pairs of one lab's samples that differ by over 0.05 eV. Between two shapes of cell, for 120 donors and acceptors in r²SCAN, the dopant's effect on the Fermi level differed by a median of 0.006 eV (2% of its depth), and for one in ten by over 0.04 eV (9%). Its effect on the mass differed by under 4% of the mass for nine in ten."], "members": [{"member": "Al", "HSE06": 1.133, "r²SCAN": 1.09, "TASK": 1.019, "LAK": 1.076}, {"member": "Si", "HSE06": 1.625, "r²SCAN": 1.518, "TASK": 1.438, "LAK": 1.505}, {"member": "Ga", "HSE06": 1.123, "r²SCAN": 1.082, "TASK": 0.997, "LAK": 1.068}, {"member": "Zr", "HSE06": 1.629, "r²SCAN": 1.523, "TASK": 1.457, "LAK": 1.508}, {"member": "Nb", "note": "In HSE06, r²SCAN, TASK and LAK it has a moment.", "HSE06": 1.119, "r²SCAN": 1.078, "TASK": 1.0, "LAK": 1.063}, {"member": "Mo", "note": "It lowers its site's symmetry to the point group 1. Another site or form lies close, and the other methods might prefer it. In HSE06, r²SCAN, TASK and LAK it has a moment. In TASK its carriers are neither clearly free nor clearly bound. In TASK a band edge isn't well defined.", "HSE06": 1.066, "r²SCAN": 1.108, "LAK": 0.957}, {"member": "In", "note": "In HSE06, r²SCAN, TASK and LAK its effect on the Fermi level is uncertain. In TASK it mixes so much with the band that its mass is rough.", "HSE06": 1.001, "r²SCAN": 0.976, "TASK": 0.832, "LAK": 0.964}, {"member": "Sb", "note": "Another site or form lies close, and the other methods might prefer it. In HSE06, r²SCAN, TASK and LAK its effect on the Fermi level is uncertain. In HSE06 a band edge isn't well defined. In HSE06, r²SCAN, TASK and LAK it mixes so much with the band that its mass is rough.", "HSE06": 0.731, "r²SCAN": 0.702, "TASK": 0.551, "LAK": 0.697}, {"member": "Ce", "note": "In HSE06, r²SCAN, TASK and LAK it has a moment. In TASK it mixes so much with the band that its mass is rough.", "HSE06": 1.127, "r²SCAN": 1.058, "TASK": 0.96, "LAK": 1.038}, {"member": "Hf", "HSE06": 1.621, "r²SCAN": 1.524, "TASK": 1.451, "LAK": 1.509}, {"member": "Ta", "note": "It lowers its site's symmetry to the point group 1. Another site or form lies close, and the other methods might prefer it. In r²SCAN a band edge isn't well defined.", "HSE06": 0.736, "TASK": 0.693, "LAK": 0.651}], "agreement": {"margin": 0.03, "all methods": {"on_each_member's_sign": {"agree": 11, "disagree": 0}, "on_each_pair's_order": {"agree": 40, "disagree": 2, "too_close_to_tell": 13}}, "LAK against HSE06": {"on_each_member's_sign": {"agree": 11, "disagree": 0}, "on_each_pair's_order": {"agree": 44, "disagree": 0, "too_close_to_tell": 11}, "mean_difference": -0.0795, "mean_absolute_difference_as_percent_of_the_mean_size": 6.8, "mean_absolute_difference_in_changes_between_members_as_percent_of_their_mean_size": 10.7}, "r²SCAN against HSE06": {"on_each_member's_sign": {"agree": 10, "disagree": 0}, "on_each_pair's_order": {"agree": 32, "disagree": 1, "too_close_to_tell": 12}, "mean_difference": -0.0516, "mean_absolute_difference_as_percent_of_the_mean_size": 4.9, "mean_absolute_difference_in_changes_between_members_as_percent_of_their_mean_size": 15.3}, "TASK against HSE06": {"on_each_member's_sign": {"agree": 10, "disagree": 0}, "on_each_pair's_order": {"agree": 35, "disagree": 0, "too_close_to_tell": 10}, "mean_difference": -0.145, "mean_absolute_difference_as_percent_of_the_mean_size": 12.2, "mean_absolute_difference_in_changes_between_members_as_percent_of_their_mean_size": 12.4}}}, {"quantity": "the electrons' optical mass, in free electron masses", "methods_and_checks": ["Plane-wave PAW calculations in VASP 6.6.1 (our patched build) of ordered supercells with the undoped lattice, on r²SCAN's structures (with rVV10 in a layered host), with no spin–orbit coupling. Our own script unfolds their bands onto the host's. The masses missed our check against measured plasma energies: for 10 pairs of host and dopant, HSE06's median error was 32%, and the meta-GGAs' 19 to 34%. In HSE06, Mo in In₂O₃ got no mass, and counts as a miss. P in Ge was within 1%, Sn in In₂O₃ about 10% too light, C in GaAs 45% too heavy, and Nb in SrTiO₃ 65% too light. Two labs' masses for Al in ZnO themselves differ by a factor of 1.8. Between two shapes of cell, for 120 donors and acceptors in r²SCAN, the dopant's effect on the Fermi level differed by a median of 0.006 eV (2% of its depth), and for one in ten by over 0.04 eV (9%). Its effect on the mass differed by under 4% of the mass for nine in ten."], "members": [{"member": "Al", "HSE06": 0.476, "r²SCAN": 0.508, "TASK": 0.515, "LAK": 0.507}, {"member": "Si", "HSE06": 0.558, "r²SCAN": 0.614, "TASK": 0.607, "LAK": 0.61}, {"member": "Ga", "HSE06": 0.476, "r²SCAN": 0.509, "TASK": 0.519, "LAK": 0.508}, {"member": "Zr", "HSE06": 0.56, "r²SCAN": 0.615, "TASK": 0.613, "LAK": 0.613}, {"member": "Nb", "note": "In HSE06, r²SCAN, TASK and LAK it has a moment.", "HSE06": 0.482, "r²SCAN": 0.515, "TASK": 0.528, "LAK": 0.515}, {"member": "Mo", "note": "It lowers its site's symmetry to the point group 1. Another site or form lies close, and the other methods might prefer it. In HSE06, r²SCAN, TASK and LAK it has a moment. In TASK its carriers are neither clearly free nor clearly bound. In TASK a band edge isn't well defined.", "HSE06": 0.511, "r²SCAN": 0.565, "LAK": 0.569}, {"member": "In", "note": "In HSE06, r²SCAN, TASK and LAK its effect on the Fermi level is uncertain. In TASK it mixes so much with the band that its mass is rough.", "HSE06": 0.509, "r²SCAN": 0.547, "TASK": 0.577, "LAK": 0.544}, {"member": "Sb", "note": "Another site or form lies close, and the other methods might prefer it. In HSE06, r²SCAN, TASK and LAK its effect on the Fermi level is uncertain. In HSE06 a band edge isn't well defined. In HSE06, r²SCAN, TASK and LAK it mixes so much with the band that its mass is rough.", "HSE06": 0.652, "r²SCAN": 0.689, "TASK": 0.883, "LAK": 0.688}, {"member": "Ce", "note": "In HSE06, r²SCAN, TASK and LAK it has a moment. In TASK it mixes so much with the band that its mass is rough.", "HSE06": 0.481, "r²SCAN": 0.54, "TASK": 0.601, "LAK": 0.546}, {"member": "Hf", "HSE06": 0.551, "r²SCAN": 0.606, "TASK": 0.598, "LAK": 0.602}, {"member": "Ta", "note": "It lowers its site's symmetry to the point group 1. Another site or form lies close, and the other methods might prefer it. In r²SCAN a band edge isn't well defined.", "HSE06": 0.593, "r²SCAN": 0.649, "TASK": 0.701, "LAK": 0.642}], "agreement": {"margin": 0.05, "all methods": {"on_each_member's_sign": {"agree": 11, "disagree": 0}, "on_each_pair's_order": {"agree": 24, "disagree": 0, "too_close_to_tell": 31}}, "r²SCAN against HSE06": {"on_each_member's_sign": {"agree": 11, "disagree": 0}, "on_each_pair's_order": {"agree": 28, "disagree": 0, "too_close_to_tell": 27}, "mean_difference": 0.0462, "mean_absolute_difference_as_percent_of_the_mean_size": 8.7, "mean_absolute_difference_in_changes_between_members_as_percent_of_their_mean_size": 19.6}, "LAK against HSE06": {"on_each_member's_sign": {"agree": 11, "disagree": 0}, "on_each_pair's_order": {"agree": 28, "disagree": 0, "too_close_to_tell": 27}, "mean_difference": 0.045, "mean_absolute_difference_as_percent_of_the_mean_size": 8.5, "mean_absolute_difference_in_changes_between_members_as_percent_of_their_mean_size": 21.5}, "TASK against HSE06": {"on_each_member's_sign": {"agree": 10, "disagree": 0}, "on_each_pair's_order": {"agree": 23, "disagree": 0, "too_close_to_tell": 22}, "mean_difference": 0.0804, "mean_absolute_difference_as_percent_of_the_mean_size": 15.1, "mean_absolute_difference_in_changes_between_members_as_percent_of_their_mean_size": 86.2}}}, {"quantity": "the electrons' optical mass over that of the undoped host's rigid bands with as many, less one, in %", "methods_and_checks": ["Plane-wave PAW calculations in VASP 6.6.1 (our patched build) of ordered supercells with the undoped lattice, on r²SCAN's structures (with rVV10 in a layered host), with no spin–orbit coupling. Our own script unfolds their bands onto the host's. Between two shapes of cell, for 120 donors and acceptors in r²SCAN, the dopant's effect on the Fermi level differed by a median of 0.006 eV (2% of its depth), and for one in ten by over 0.04 eV (9%). Its effect on the mass differed by under 4% of the mass for nine in ten."], "members": [{"member": "Al", "HSE06": -2.0, "r²SCAN": 0.0, "TASK": 0.0, "LAK": 1.0}, {"member": "Si", "HSE06": -3.0, "r²SCAN": 2.0, "TASK": 1.0, "LAK": 2.0}, {"member": "Ga", "HSE06": -2.0, "r²SCAN": 1.0, "TASK": 1.0, "LAK": 1.0}, {"member": "Zr", "HSE06": -3.0, "r²SCAN": 2.0, "TASK": 2.0, "LAK": 3.0}, {"member": "Nb", "note": "In HSE06, r²SCAN, TASK and LAK it has a moment.", "HSE06": -1.0, "r²SCAN": 2.0, "TASK": 3.0, "LAK": 2.0}, {"member": "Mo", "note": "It lowers its site's symmetry to the point group 1. Another site or form lies close, and the other methods might prefer it. In HSE06, r²SCAN, TASK and LAK it has a moment. In TASK its carriers are neither clearly free nor clearly bound. In TASK a band edge isn't well defined.", "HSE06": 5.0, "r²SCAN": 12.0, "LAK": 13.0}, {"member": "In", "note": "In HSE06, r²SCAN, TASK and LAK its effect on the Fermi level is uncertain. In TASK it mixes so much with the band that its mass is rough.", "HSE06": 4.0, "r²SCAN": 8.0, "TASK": 12.0, "LAK": 8.0}, {"member": "Sb", "note": "Another site or form lies close, and the other methods might prefer it. In HSE06, r²SCAN, TASK and LAK its effect on the Fermi level is uncertain. In HSE06 a band edge isn't well defined. In HSE06, r²SCAN, TASK and LAK it mixes so much with the band that its mass is rough.", "HSE06": 34.0, "r²SCAN": 36.0, "TASK": 71.0, "LAK": 36.0}, {"member": "Ce", "note": "In HSE06, r²SCAN, TASK and LAK it has a moment. In TASK it mixes so much with the band that its mass is rough.", "HSE06": -1.0, "r²SCAN": 7.0, "TASK": 17.0, "LAK": 8.0}, {"member": "Hf", "HSE06": -4.0, "r²SCAN": 1.0, "TASK": 0.0, "LAK": 1.0}, {"member": "Ta", "note": "It lowers its site's symmetry to the point group 1. Another site or form lies close, and the other methods might prefer it. In r²SCAN a band edge isn't well defined.", "HSE06": 22.0, "r²SCAN": 28.0, "TASK": 36.0, "LAK": 27.0}], "agreement": {"margin": 8.0, "all methods": {"on_each_member's_sign": {"agree": 2, "disagree": 0, "too_close_to_tell": 9}, "on_each_pair's_order": {"agree": 19, "disagree": 0, "too_close_to_tell": 36}}, "r²SCAN against HSE06": {"on_each_member's_sign": {"agree": 2, "disagree": 0, "too_close_to_tell": 9}, "on_each_pair's_order": {"agree": 19, "disagree": 0, "too_close_to_tell": 36}, "mean_difference": 4.55, "mean_absolute_difference_as_percent_of_the_mean_size": null, "mean_absolute_difference_in_changes_between_members_as_percent_of_their_mean_size": 19.6}, "LAK against HSE06": {"on_each_member's_sign": {"agree": 2, "disagree": 0, "too_close_to_tell": 9}, "on_each_pair's_order": {"agree": 20, "disagree": 0, "too_close_to_tell": 35}, "mean_difference": 4.82, "mean_absolute_difference_as_percent_of_the_mean_size": null, "mean_absolute_difference_in_changes_between_members_as_percent_of_their_mean_size": 21.1}, "TASK against HSE06": {"on_each_member's_sign": {"agree": 2, "disagree": 0, "too_close_to_tell": 8}, "on_each_pair's_order": {"agree": 17, "disagree": 0, "too_close_to_tell": 28}, "mean_difference": 9.9, "mean_absolute_difference_as_percent_of_the_mean_size": null, "mean_absolute_difference_in_changes_between_members_as_percent_of_their_mean_size": 86.9}}}, {"quantity": "the rise of the vertical absorption edge with electrons, at the undoped lattice, in eV", "methods_and_checks": ["Plane-wave PAW calculations in VASP 6.6.1 (our patched build) of ordered supercells with the undoped lattice, on r²SCAN's structures (with rVV10 in a layered host), with no spin–orbit coupling. Our own script unfolds their bands onto the host's. None of these functionals has the carriers' dynamical screening, which narrows a real doped crystal's gap, and only the hybrid has part of their exchange. The rise of the absorption edge, or of the Fermi level over the valence edge, missed our check: for 10 donors in oxides and GaN, HSE06's was always above the measured one, by a median of 0.24 eV, or 82%, and the meta-GGAs' by 0.23 to 0.29 eV. It had the right order in 39 of the 41 pairs of one lab's samples that differ by over 0.05 eV."], "members": [{"member": "Al", "HSE06": 0.959, "r²SCAN": 1.046, "TASK": 0.904, "LAK": 1.043}, {"member": "Si", "HSE06": 1.289, "r²SCAN": 1.406, "TASK": 1.197, "LAK": 1.405}, {"member": "Ga", "HSE06": 0.878, "r²SCAN": 0.961, "TASK": 0.787, "LAK": 0.959}, {"member": "Zr", "HSE06": 1.371, "r²SCAN": 1.49, "TASK": 1.294, "LAK": 1.496}, {"member": "Nb", "note": "In HSE06, r²SCAN, TASK and LAK it has a moment.", "HSE06": 0.985, "r²SCAN": 1.072, "TASK": 0.906, "LAK": 1.074}, {"member": "Mo", "note": "It lowers its site's symmetry to the point group 1. Another site or form lies close, and the other methods might prefer it. In HSE06, r²SCAN, TASK and LAK it has a moment. In TASK its carriers are neither clearly free nor clearly bound. In TASK a band edge isn't well defined.", "HSE06": 0.939, "r²SCAN": 1.037, "LAK": 1.029}, {"member": "In", "note": "In HSE06, r²SCAN, TASK and LAK its effect on the Fermi level is uncertain. In TASK it mixes so much with the band that its mass is rough.", "HSE06": 0.619, "r²SCAN": 0.728, "TASK": 0.439, "LAK": 0.727}, {"member": "Sb", "note": "Another site or form lies close, and the other methods might prefer it. In HSE06, r²SCAN, TASK and LAK its effect on the Fermi level is uncertain. In HSE06 a band edge isn't well defined. In HSE06, r²SCAN, TASK and LAK it mixes so much with the band that its mass is rough.", "r²SCAN": 1.04, "TASK": 0.763, "LAK": 1.038}, {"member": "Ce", "note": "In HSE06, r²SCAN, TASK and LAK it has a moment. In TASK it mixes so much with the band that its mass is rough.", "HSE06": 1.032, "r²SCAN": 1.09, "TASK": 0.909, "LAK": 1.089}, {"member": "Hf", "HSE06": 1.334, "r²SCAN": 1.462, "TASK": 1.257, "LAK": 1.465}, {"member": "Ta", "note": "It lowers its site's symmetry to the point group 1. Another site or form lies close, and the other methods might prefer it. In r²SCAN a band edge isn't well defined.", "HSE06": 1.118, "r²SCAN": 1.208, "TASK": 0.985, "LAK": 1.193}], "agreement": {"margin": 0.03, "all methods": {"on_each_member's_sign": {"agree": 11, "disagree": 0}, "on_each_pair's_order": {"agree": 47, "disagree": 0, "too_close_to_tell": 8}}, "LAK against r²SCAN": {"on_each_member's_sign": {"agree": 11, "disagree": 0}, "on_each_pair's_order": {"agree": 49, "disagree": 0, "too_close_to_tell": 6}, "mean_difference": -0.002, "mean_absolute_difference_as_percent_of_the_mean_size": 0.4, "mean_absolute_difference_in_changes_between_members_as_percent_of_their_mean_size": 2.3}, "HSE06 against r²SCAN": {"on_each_member's_sign": {"agree": 10, "disagree": 0}, "on_each_pair's_order": {"agree": 41, "disagree": 0, "too_close_to_tell": 4}, "mean_difference": -0.0976, "mean_absolute_difference_as_percent_of_the_mean_size": 8.5, "mean_absolute_difference_in_changes_between_members_as_percent_of_their_mean_size": 8.7}, "TASK against r²SCAN": {"on_each_member's_sign": {"agree": 10, "disagree": 0}, "on_each_pair's_order": {"agree": 39, "disagree": 0, "too_close_to_tell": 6}, "mean_difference": -0.206, "mean_absolute_difference_as_percent_of_the_mean_size": 17.9, "mean_absolute_difference_in_changes_between_members_as_percent_of_their_mean_size": 19.2}}}, {"quantity": "the lattice's mean linear strain over the dopants' density, in Å³", "methods_and_checks": ["r²SCAN in VASP 6.6.1 (our patched build): the stress of an ordered supercell, relaxed at the undoped lattice, over the host's stiffness. Against measured lattices, for 17 dopants in Si, Ge, diamond, GaAs, GaSb and two oxides, the median error in the strain over the dopants' density was 0.25 Å³, or 9%, with every sign right, which passed our check. In those oxides, Nb's in SrTiO₃ was 1% too large, and Sn's in In₂O₃ 37% too small. It has no layered host."], "members": [{"member": "Al", "r²SCAN": 0.17}, {"member": "Si", "r²SCAN": 1.72}, {"member": "Ga", "r²SCAN": 1.25}, {"member": "Ge", "note": "In HSE06, r²SCAN, TASK and LAK a band edge isn't well defined.", "r²SCAN": 1.59}, {"member": "Zr", "r²SCAN": 5.47}, {"member": "Nb", "note": "In HSE06, r²SCAN, TASK and LAK it has a moment.", "r²SCAN": 3.13}, {"member": "Mo", "note": "It lowers its site's symmetry to the point group 1. Another site or form lies close, and the other methods might prefer it. In HSE06, r²SCAN, TASK and LAK it has a moment. In TASK its carriers are neither clearly free nor clearly bound. In TASK a band edge isn't well defined.", "r²SCAN": 2.62}, {"member": "In", "note": "In HSE06, r²SCAN, TASK and LAK its effect on the Fermi level is uncertain. In TASK it mixes so much with the band that its mass is rough.", "r²SCAN": 3.63}, {"member": "Sn", "note": "In HSE06, r²SCAN, TASK and LAK a band edge isn't well defined.", "r²SCAN": 3.44}, {"member": "Sb", "note": "Another site or form lies close, and the other methods might prefer it. In HSE06, r²SCAN, TASK and LAK its effect on the Fermi level is uncertain. In HSE06 a band edge isn't well defined. In HSE06, r²SCAN, TASK and LAK it mixes so much with the band that its mass is rough.", "r²SCAN": 4.48}, {"member": "Ce", "note": "In HSE06, r²SCAN, TASK and LAK it has a moment. In TASK it mixes so much with the band that its mass is rough.", "r²SCAN": 5.93}, {"member": "Hf", "r²SCAN": 5.23}, {"member": "Ta", "note": "It lowers its site's symmetry to the point group 1. Another site or form lies close, and the other methods might prefer it. In r²SCAN a band edge isn't well defined.", "r²SCAN": 4.11}, {"member": "W", "note": "Another site or form lies close, and the other methods might prefer it. In HSE06, r²SCAN, TASK and LAK it has a moment. In HSE06, r²SCAN, TASK and LAK a band edge isn't well defined.", "r²SCAN": 3.06}]}, {"quantity": "the scattering potential for electrons, in eV Å³", "methods_and_checks": ["Plane-wave PAW calculations in VASP 6.6.1 (our patched build) of ordered supercells with the undoped lattice, on r²SCAN's structures (with rVV10 in a layered host), with no spin–orbit coupling. Our own script unfolds their bands onto the host's. The array folds host states near the conduction edge onto each other, and the dopant's self-consistent potential mixes them. The scattering potential is the root-mean-square matrix element between those that first become nearly level, about 1.26 eV from the edge and 0.74 Å⁻¹ apart, times the cell's volume. Where a second band is nearly level at the same wavevector, the mean includes the element with it too, which may be zero by symmetry. In the Born approximation the rate of scattering between them goes as its square. It isn't a mobility, and says nothing of scattering between other states. It's left out where the dopant mixes them strongly with further levels. It hasn't been checked against measurements."], "members": [{"member": "Al", "HSE06": 31.0, "r²SCAN": 27.0, "TASK": 36.0, "LAK": 26.0}, {"member": "Si", "HSE06": 68.0, "r²SCAN": 48.0, "TASK": 66.0, "LAK": 49.0}, {"member": "Ga", "HSE06": 86.0, "r²SCAN": 79.0, "TASK": 110.0, "LAK": 79.0}, {"member": "Ge", "note": "In HSE06, r²SCAN, TASK and LAK a band edge isn't well defined.", "TASK": 200.0}, {"member": "Zr", "HSE06": 70.0, "r²SCAN": 44.0, "TASK": 57.0, "LAK": 44.0}, {"member": "Nb", "note": "In HSE06, r²SCAN, TASK and LAK it has a moment.", "HSE06": 58.0, "r²SCAN": 48.0, "TASK": 74.0, "LAK": 47.0}, {"member": "Mo", "note": "It lowers its site's symmetry to the point group 1. Another site or form lies close, and the other methods might prefer it. In HSE06, r²SCAN, TASK and LAK it has a moment. In TASK its carriers are neither clearly free nor clearly bound. In TASK a band edge isn't well defined.", "HSE06": 93.0, "r²SCAN": 76.0}, {"member": "In", "note": "In HSE06, r²SCAN, TASK and LAK its effect on the Fermi level is uncertain. In TASK it mixes so much with the band that its mass is rough.", "HSE06": 220.0, "r²SCAN": 190.0, "LAK": 190.0}, {"member": "Ce", "note": "In HSE06, r²SCAN, TASK and LAK it has a moment. In TASK it mixes so much with the band that its mass is rough.", "HSE06": 38.0, "r²SCAN": 50.0, "LAK": 54.0}, {"member": "Hf", "HSE06": 88.0, "r²SCAN": 57.0, "TASK": 75.0, "LAK": 59.0}, {"member": "Ta", "note": "It lowers its site's symmetry to the point group 1. Another site or form lies close, and the other methods might prefer it. In r²SCAN a band edge isn't well defined.", "HSE06": 110.0, "TASK": 71.0}], "agreement": {"margin": 10.0, "all methods": {"on_each_member's_sign": {"agree": 10, "disagree": 0}, "on_each_pair's_order": {"agree": 25, "disagree": 2, "too_close_to_tell": 15}}, "r²SCAN against HSE06": {"on_each_member's_sign": {"agree": 9, "disagree": 0}, "on_each_pair's_order": {"agree": 23, "disagree": 0, "too_close_to_tell": 13}, "mean_difference": -14.8, "mean_absolute_difference_as_percent_of_the_mean_size": 20.9, "mean_absolute_difference_in_changes_between_members_as_percent_of_their_mean_size": 29.8}, "TASK against HSE06": {"on_each_member's_sign": {"agree": 7, "disagree": 0}, "on_each_pair's_order": {"agree": 11, "disagree": 2, "too_close_to_tell": 8}, "mean_difference": -3.14, "mean_absolute_difference_as_percent_of_the_mean_size": 21.9, "mean_absolute_difference_in_changes_between_members_as_percent_of_their_mean_size": 84.1}, "LAK against HSE06": {"on_each_member's_sign": {"agree": 8, "disagree": 0}, "on_each_pair's_order": {"agree": 18, "disagree": 0, "too_close_to_tell": 10}, "mean_difference": -13.9, "mean_absolute_difference_as_percent_of_the_mean_size": 21.7, "mean_absolute_difference_in_changes_between_members_as_percent_of_their_mean_size": 30.6}}}, {"quantity": "the gap between the cell's own filled and empty bands, at the undoped lattice, in eV", "methods_and_checks": ["Plane-wave PAW calculations in VASP 6.6.1 (our patched build) of ordered supercells with the undoped lattice, on r²SCAN's structures (with rVV10 in a layered host), with no spin–orbit coupling. Our own script unfolds their bands onto the host's. It's over the k-points that were run, and counts the dopant's own bands. It's negative where they overlap, and isn't given where the carriers are clearly free or a band is partly filled."], "members": [{"member": "Ge", "note": "In HSE06, r²SCAN, TASK and LAK a band edge isn't well defined.", "HSE06": 2.353, "r²SCAN": 1.64, "TASK": 2.512, "LAK": 1.745}, {"member": "Nb", "note": "In HSE06, r²SCAN, TASK and LAK it has a moment."}, {"member": "Mo", "note": "It lowers its site's symmetry to the point group 1. Another site or form lies close, and the other methods might prefer it. In HSE06, r²SCAN, TASK and LAK it has a moment. In TASK its carriers are neither clearly free nor clearly bound. In TASK a band edge isn't well defined."}, {"member": "In", "note": "In HSE06, r²SCAN, TASK and LAK its effect on the Fermi level is uncertain. In TASK it mixes so much with the band that its mass is rough."}, {"member": "Sn", "note": "In HSE06, r²SCAN, TASK and LAK a band edge isn't well defined.", "HSE06": 2.364, "r²SCAN": 1.686, "TASK": 2.556, "LAK": 1.792}, {"member": "Sb", "note": "Another site or form lies close, and the other methods might prefer it. In HSE06, r²SCAN, TASK and LAK its effect on the Fermi level is uncertain. In HSE06 a band edge isn't well defined. In HSE06, r²SCAN, TASK and LAK it mixes so much with the band that its mass is rough."}, {"member": "Ce", "note": "In HSE06, r²SCAN, TASK and LAK it has a moment. In TASK it mixes so much with the band that its mass is rough."}, {"member": "Ta", "note": "It lowers its site's symmetry to the point group 1. Another site or form lies close, and the other methods might prefer it. In r²SCAN a band edge isn't well defined."}, {"member": "W", "note": "Another site or form lies close, and the other methods might prefer it. In HSE06, r²SCAN, TASK and LAK it has a moment. In HSE06, r²SCAN, TASK and LAK a band edge isn't well defined.", "HSE06": 0.944, "r²SCAN": 0.566, "TASK": 0.936, "LAK": 0.578}], "agreement": {"margin": 0.01, "all methods": {"on_each_member's_sign": {"agree": 3, "disagree": 0}, "on_each_pair's_order": {"agree": 3, "disagree": 0}}, "r²SCAN against HSE06": {"on_each_member's_sign": {"agree": 3, "disagree": 0}, "on_each_pair's_order": {"agree": 3, "disagree": 0}, "mean_difference": -0.59, "mean_absolute_difference_as_percent_of_the_mean_size": 31.2, "mean_absolute_difference_in_changes_between_members_as_percent_of_their_mean_size": 23.6}, "TASK against HSE06": {"on_each_member's_sign": {"agree": 3, "disagree": 0}, "on_each_pair's_order": {"agree": 3, "disagree": 0}, "mean_difference": 0.114, "mean_absolute_difference_as_percent_of_the_mean_size": 6.3, "mean_absolute_difference_in_changes_between_members_as_percent_of_their_mean_size": 14.1}, "LAK against HSE06": {"on_each_member's_sign": {"agree": 3, "disagree": 0}, "on_each_pair's_order": {"agree": 3, "disagree": 0}, "mean_difference": -0.515, "mean_absolute_difference_as_percent_of_the_mean_size": 27.3, "mean_absolute_difference_in_changes_between_members_as_percent_of_their_mean_size": 17.0}}}]}